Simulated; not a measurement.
{"material": "AlN with Mg on 25% of the cation sites and Hf on 25% of the cation sites, with the dopants filling whole columns along c, stress-free", "series": ["AlN with 12 Mg on cation sites and 12 Hf on cation sites, in a cell of 48 formula units, stress-free: the dopants' arrangement changes", "AlN with n Mg on cation sites and n Hf on cation sites, in a cell of 48 formula units, with the dopants filling whole columns along c, stress-free: the number n changes"], "method": "Plane-wave PAW DFT in our DFT code, with static nuclei, in a neutral periodic cell of 48 formula units, Al24Mg12Hf12N48. Structures were searched with the learned potential PET-MAD, which also proposed the steps, and relaxed on r²SCAN+rVV10's forces at the k-point (¼, ¼, ¼). Values in r²SCAN, PBEsol and LDA are each relaxed again in that functional, on its own lattice, and HSE06's are single points on the r²SCAN+rVV10 structures. Energies, gaps and charges are taken on four k-points that include Γ, after a search for lower electronic states, which also tries spin in the main method, and in the others if the gap is narrow. A gap is between the last filled and the first empty level there, a defect's included. The smooth cutoff is centred at 570 eV, or 510 eV in HSE06. The cell's size and c/a are free, and it keeps its hexagonal shape. Coordinations are Hoppe's effective ones, with their weighted bond lengths. The dopants' and vacancies' sites aren't searched again in the reversed state, so it can differ in energy. Uniform reversal is a climbing elastic band on which the columns of atoms along c are held in step. The atoms are otherwise free. A barrier is its top over the starting state. That top wasn't tested for a second unstable direction, so a lower way may lie beside it. The polarisation is half the charge that a reversal moves along c, by Berry phases. Those phases, and the images' and the reversed state's energies, are at (¼, ¼, ¼). The steepest slope is the field along c at which the band's own path would run downhill throughout. Nothing is relaxed in a field, so it only estimates the intrinsic coercive field. Real films switch by nuclei and moving walls, at lower fields. The free path holds no atoms, and its barrier depends on the cell's size. It was searched with PET-MAD, on which its way between the saddles rests. The other methods have only the saddle that is highest in the main one.", "known_errors": ["The checks against measurements give mean differences, for r²SCAN+rVV10 unless another method is named. Our marks were set beforehand. A value's is in brackets, and changes between compositions or stresses have to be within 50% of their size, with 80% going the right way.", "The polarisation, against the remanent one of AlScN, AlBN, AlYN, AlGdN, GaScN and ZnMgO films: 7% off on 15 values (mark 10%); the changes are 37% off; 6 of 6 go the right way. This met our marks.", "The steepest slope of a uniform reversal's energy against its polarisation, in stress-free cells, against alloy films' coercive fields: 4.0 times as large on 9 values (mark 50%). This missed our marks. In clamped AlScN it's 6 times. Films switch by nuclei and moving walls.", "That slope's relative changes, against those of coercive fields: the changes are 39% off; 12 of 14 go the right way. This met our marks.", "Barriers have no measured values. Other dopants weren't checked, nor the effects of vacancies.", "VASP's r²SCAN+rVV10 differs by 1% on 6 barriers (of 228 meV per formula unit on average).", "In undoped crystals, on 24 barriers (of 409 meV per formula unit on average), the differences from the RPA are 3% for r²SCAN+rVV10, 4% for r²SCAN, 8% for PBEsol, 4% for LDA and 2% for HSE06.", "The free path is searched twice, the second time harder, and the lower sound one is kept. ", "Our DFT code warns that the Berry phases' mesh is coarse, but 2×2×4 k-points changed 7 polarisations by 0.2% at most.", "Another quasi-random arrangement of the dopants changed 12 uniform barriers by 4% on average, and 19 meV per formula unit at most."], "starting_state": {"r²SCAN+rVV10": {"a_A": 3.323, "c_A": 4.953, "c_over_a": 1.491, "mean_u": 0.4068, "least_and_most_buckling_of_a_column_A": [0.29, 0.6], "volume_per_cation_site_A3": 23.68, "by_element": {"Al": {"coordination": 4.0, "bond_A": 1.902, "bader_charge_e": 2.5}, "Mg": {"coordination": 3.9, "bond_A": 2.081, "bader_charge_e": 1.7}, "Hf": {"coordination": 4.2, "bond_A": 2.075, "bader_charge_e": 2.34}, "N": {"coordination": 3.8, "bond_A": 1.972, "bader_charge_e": -2.26}}}, "gap_eV": {"r²SCAN+rVV10": 3.17, "HSE06": 3.92}}, "uniform_reversal": {"by the layered hexagonal structure": {"motion": "Each buckled layer flattens, and buckles the other way.", "barrier_meV_per_formula_unit": {"r²SCAN+rVV10": 51.9, "r²SCAN": 60.5, "PBEsol": 30.3, "LDA": 24.9, "HSE06": 54.2}, "polarisation_uC_per_cm2": {"r²SCAN+rVV10": 92.6, "r²SCAN": 93.7, "PBEsol": 89.8, "LDA": 89.8}, "steepest_slope_as_a_field_there_and_back_MV_per_cm": {"r²SCAN+rVV10": [9.3, 9.5], "r²SCAN": [10.6, 10.6], "PBEsol": [6.6, 6.7], "LDA": [6.1, 6.2]}, "reversed_state's_energy_meV_per_formula_unit": {"r²SCAN+rVV10": -1.5, "r²SCAN": -1.5, "PBEsol": -1.5, "LDA": -1.5}, "r²SCAN+rVV10": {"anions'_mean_travel_against_the_cations_A": 0.926, "effective_charge_of_an_anion_over_that_travel_e": -2.96, "images": {"charge_switched_uC_per_cm2": [0.0, 6.6, 15.1, 26.0, 42.1, 64.1, 93.5, 121.7, 143.5, 159.4, 170.1, 178.8, 185.3], "energy_meV_per_formula_unit": [0.0, 4.6, 16.1, 29.8, 42.2, 49.3, 51.7, 49.3, 41.6, 28.8, 15.0, 3.1, -1.5], "largest_force_left_eV_per_A": 0.04}}, "top": {"r²SCAN+rVV10": {"a_A": 3.452, "c_A": 4.402, "c_over_a": 1.276, "mean_u": 0.5011, "least_and_most_buckling_of_a_column_A": [-0.03, 0.03], "volume_per_cation_site_A3": 22.71, "by_element": {"Al": {"coordination": 4.2, "bond_A": 1.957, "bader_charge_e": 2.51}, "Mg": {"coordination": 4.8, "bond_A": 2.124, "bader_charge_e": 1.71}, "Hf": {"coordination": 4.7, "bond_A": 2.091, "bader_charge_e": 2.34}, "N": {"coordination": 4.4, "bond_A": 2.025, "bader_charge_e": -2.27}}}, "gap_eV": {"r²SCAN+rVV10": 2.26, "HSE06": 2.98}}}}, "lowest_free_path_found": {"search": "PET-MAD relaxed 10 paths, towards 1 reversed state. The one that was kept, by its r²SCAN+rVV10 top, began as the route by the layered hexagonal structure, taken as a moving front. It has 4 high summits in PET-MAD, of which r²SCAN+rVV10 refined 1.", "barrier_meV_per_formula_unit": {"r²SCAN+rVV10": 43.6, "r²SCAN": 49.7, "PBEsol": 26.7, "LDA": 21.5, "HSE06": 44.5}, "r²SCAN+rVV10": {"barrier_eV_per_cell": 2.09, "barrier_over_the_lowest_uniform_one": 0.84, "columns_at_the_top": {"under a fifth of the way": 1, "on their way": 23, "over four fifths of the way": 0}}, "top": {"r²SCAN+rVV10": {"a_A": 3.425, "c_A": 4.513, "c_over_a": 1.318, "mean_u": 0.4848, "least_and_most_buckling_of_a_column_A": [-0.25, 0.32], "volume_per_cation_site_A3": 22.93, "by_element": {"Al": {"coordination": 4.1, "bond_A": 1.935, "bader_charge_e": 2.5}, "Mg": {"coordination": 4.5, "bond_A": 2.116, "bader_charge_e": 1.71}, "Hf": {"coordination": 4.7, "bond_A": 2.094, "bader_charge_e": 2.35}, "N": {"coordination": 4.1, "bond_A": 2.006, "bader_charge_e": -2.27}}}, "gap_eV": {"r²SCAN+rVV10": 2.44, "HSE06": 3.16}}}, "changes": {"from": "AlN with Mg on 25% of the cation sites and Hf on 25% of the cation sites, stress-free", "the barrier to uniform reversal by the layered hexagonal structure, in meV per formula unit": {"r²SCAN+rVV10": 14.6, "r²SCAN": 14.9, "PBEsol": 10.7, "HSE06": 16.2, "methods_agree_on_the_sign": "yes"}, "the barrier on the lowest free path found, in meV per formula unit": {"methods_agree_on_the_sign": "yes among these, but there is no value in PBEsol and LDA", "note": "The other case's record lists a doubt on this."}, "the polarisation that reverses by the layered hexagonal structure, in μC/cm²": {"r²SCAN+rVV10": -8.5, "r²SCAN": -8.9, "PBEsol": -8.2, "LDA": -7.0, "methods_agree_on_the_sign": "yes"}}, "r²SCAN+rVV10_structure_at_the_top_by_the_layered_hexagonal_structure": {"cell_A": [[10.354, 0.0, 0.0], [0.0, 11.956, 0.0], [0.0, 0.0, 8.805]], "fractional_positions": {"Al": "0.9993 0.0075 0.9771; 0.1538 0.2471 0.9769; 0.9946 0.1611 0.2245; 0.9996 0.0074 0.4757; 0.1532 0.2472 0.4745; 0.9927 0.1615 0.7271; 0.9956 0.4976 0.0026; 0.9996 0.6695 0.1985; 0.1564 0.9199 0.2270; 0.9953 0.4974 0.4467; 0.9981 0.6692 0.7553; 0.1567 0.9202 0.7263; 0.5043 0.7512 0.9781; 0.5045 0.9176 0.2272; 0.5036 0.7529 0.4759; 0.5022 0.9171 0.7255; 0.8374 0.2474 0.9922; 0.6750 0.1594 0.1993; 0.8385 0.2478 0.4589; 0.6748 0.1611 0.7554; 0.6732 0.5011 0.9920; 0.8408 0.9207 0.1993; 0.6742 0.5004 0.4608; 0.8407 0.9208 0.7539", "Mg": "0.1597 0.4130 0.2301; 0.1615 0.7556 0.9714; 0.5038 0.2461 0.9677; 0.3301 0.9947 0.4826; 0.3244 0.1655 0.7253; 0.5053 0.4147 0.7287; 0.3329 0.5000 0.4794; 0.3335 0.6758 0.7274; 0.6694 0.9959 0.9762; 0.8362 0.4110 0.2256; 0.8364 0.7527 0.9816; 0.6706 0.6721 0.2201", "Hf": "0.1544 0.4154 0.7161; 0.1589 0.7528 0.4867; 0.3297 0.9955 0.9671; 0.3263 0.1640 0.2293; 0.5069 0.4133 0.2264; 0.5082 0.2460 0.4950; 0.3319 0.5004 0.9685; 0.3345 0.6757 0.2265; 0.6766 0.0005 0.4776; 0.8344 0.4106 0.7265; 0.8398 0.7516 0.4663; 0.6690 0.6694 0.7352", "N": "0.9984 0.0026 0.2267; 0.1504 0.2410 0.2264; 0.9957 0.1657 0.4749; 0.1491 0.4090 0.4751; 0.9992 0.0030 0.7272; 0.1460 0.2442 0.7263; 0.9963 0.1668 0.9779; 0.1536 0.4098 0.9753; 0.9979 0.5127 0.2247; 0.1558 0.7579 0.2281; 0.9982 0.6534 0.4785; 0.1507 0.9230 0.4738; 0.9930 0.5126 0.7258; 0.1502 0.7596 0.7268; 0.0004 0.6541 0.9767; 0.1532 0.9262 0.9809; 0.3317 0.9901 0.2267; 0.5116 0.2375 0.2282; 0.3218 0.1756 0.4747; 0.5155 0.4170 0.4740; 0.3303 0.9855 0.7278; 0.5139 0.2377 0.7273; 0.3174 0.1694 0.9811; 0.5101 0.4230 0.9820; 0.3348 0.5015 0.2239; 0.5030 0.7618 0.2306; 0.3393 0.6784 0.4746; 0.5068 0.9109 0.4756; 0.3278 0.4981 0.7302; 0.5050 0.7610 0.7240; 0.3433 0.6730 0.9807; 0.5005 0.9070 0.9788; 0.6709 0.9970 0.2266; 0.8346 0.2367 0.2255; 0.6832 0.1694 0.4756; 0.8353 0.4127 0.4737; 0.6699 0.9975 0.7282; 0.8336 0.2372 0.7265; 0.6811 0.1684 0.9798; 0.8345 0.4131 0.9775; 0.6708 0.5017 0.2282; 0.8478 0.7610 0.2272; 0.6644 0.6640 0.4769; 0.8488 0.9224 0.4792; 0.6717 0.4999 0.7253; 0.8424 0.7586 0.7279; 0.6588 0.6619 0.9750; 0.8476 0.9240 0.9755"}}, "run_times": ["one route's r²SCAN+rVV10 relaxations and elastic bands in our DFT code, with starts and steps from PET-MAD (96 atoms): 839 s on 8 vCPUs (AMD EPYC 9755).", "a search for paths with PET-MAD, and its r²SCAN+rVV10 saddles in our DFT code, 2 runs (96 atoms): 2,770 to 7,763 s each on 16 vCPUs (AMD EPYC 9755).", "r²SCAN+rVV10 single points in our DFT code, with a search for lower electronic states and Bader charges (96 atoms): 1,555 s on 8 vCPUs (AMD EPYC 9755).", "the phases, bands and saddle relaxed again in r²SCAN, in our DFT code, with steps from PET-MAD (96 atoms): 615 s on 8 vCPUs (AMD EPYC 9755).", "r²SCAN single points in our DFT code, with a search for lower electronic states (96 atoms): 479 s on 8 vCPUs (AMD EPYC 9755).", "the phases, bands and saddle relaxed again in PBEsol, in our DFT code, with steps from PET-MAD (96 atoms): 542 s on 8 vCPUs (AMD EPYC 9755).", "PBEsol single points in our DFT code, with a search for lower electronic states (96 atoms): 95 s on 8 vCPUs (AMD EPYC 9755).", "the phases, bands and saddle relaxed again in LDA, in our DFT code, with steps from PET-MAD (96 atoms): 443 s on 8 vCPUs (AMD EPYC 9755).", "LDA single points in our DFT code, with a search for lower electronic states (96 atoms): 109 s on 8 vCPUs (AMD EPYC 9755).", "HSE06 single points in our DFT code, with a search for lower electronic states (96 atoms): 46 s on one H100.", "r²SCAN+rVV10 single points in our DFT code, with a search for lower electronic states and Berry phases (96 atoms): 653 s on 8 vCPUs (AMD EPYC 9755).", "r²SCAN single points in our DFT code, with a search for lower electronic states and Berry phases (96 atoms): 601 s on 8 vCPUs (AMD EPYC 9755).", "PBEsol single points in our DFT code, with a search for lower electronic states and Berry phases (96 atoms): 144 s on 8 vCPUs (AMD EPYC 9755).", "LDA single points in our DFT code, with a search for lower electronic states and Berry phases (96 atoms): 143 s on 8 vCPUs (AMD EPYC 9755)."]}